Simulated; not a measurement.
{"formula": "YPt7Sn2Ge2", "space_group": "I4/mmm", "property": "Bader charges", "method": {"name": "r²SCAN, with Bader's analysis of the density", "program": "our DFT code", "known_error": "In our tests on over 100 crystals, our DFT code's and VASP's mean charges of an element differed by 0.01 e in the median, and by about 0.3 e at most, in perchlorates, where our DFT code's match a calculation with all the electrons."}, "notes": ["Sites are numbered by element in the order of the structure's list, and are given only where an element's atoms differ by 0.05 e or more.", "A Bader charge is not an oxidation state: in a salt it's usually smaller, and in an alloy it also counts how the atoms share the space.", "Our own script averages the atoms' charges, and gives any maximum of the density on a bond between two like atoms of a non-metal or metalloid to those atoms.", "Electrons between the atoms, as in an electride, count as an atom's unless the density has a maximum there.", "The values leave out spin–orbit coupling."], "structure": {"cell": {"a": 3.911, "c": 31.119}, "sites": [["Y", "2a", 0, 0, 0], ["Pt", "2b", 0, 0, 0.5], ["Pt", "4e", 0, 0, 0.3017], ["Pt", "8g", 0, 0.5, 0.0713], ["Sn", "4e", 0, 0, 0.2132], ["Ge", "4e", 0, 0, 0.3799]], "relaxed_in": "r²SCAN", "starting_structure": "a calculated one from the Alexandria database"}, "values": {"mean_charges_e": {"Y": 1.78, "Pt": -0.7, "Sn": 0.85, "Ge": 0.72}, "charges_of_unlike_sites_e": {"Pt1": -0.74, "Pt2": -0.98, "Pt3": -0.55}, "mean_basin_volumes_Å3": {"Y": 12.0, "Pt": 21.5, "Sn": 21.2, "Ge": 16.7}}, "ground_state": {"method": "r²SCAN", "program": "our DFT code", "energy_above_hull_meV_per_atom": 111, "magnetic_order": "none"}, "run_times": {"this_property": ["Our DFT code, r²SCAN single point with Bader charges (12 atoms, 400 k-points): 31 s on 4 vCPUs (AMD EPYC)."]}}